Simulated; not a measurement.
{"formula": "Sr6Au3N", "space_group": "P2_1/c", "property": "Bader charges", "method": {"name": "r²SCAN, with Bader's analysis of the density", "program": "our DFT code", "known_error": "In our tests on over 100 crystals, our DFT code's and VASP's mean charges of an element differed by 0.01 e in the median, and by about 0.3 e at most, in perchlorates, where our DFT code's match a calculation with all the electrons."}, "notes": ["Sites are numbered by element in the order of the structure's list, and are given only where an element's atoms differ by 0.05 e or more.", "A Bader charge is not an oxidation state: in a salt it's usually smaller, and in an alloy it also counts how the atoms share the space.", "Our own script averages the atoms' charges, and gives any maximum of the density on a bond between two like atoms of a non-metal or metalloid to those atoms.", "Electrons between the atoms, as in an electride, count as an atom's unless the density has a maximum there.", "The values leave out spin–orbit coupling."], "structure": {"cell": {"a": 7.327, "b": 8.023, "c": 12.793, "beta": 123.48}, "sites": [["Sr", "4e", 0.1477, 0.1667, 0.4424], ["Sr", "4e", 0.2806, 0.7104, 0.4375], ["Sr", "4e", 0.3998, 0.0369, 0.2721], ["Au", "2a", 0, 0, 0], ["Au", "4e", 0.2016, 0.0993, 0.7442], ["N", "2d", 0.5, 0, 0.5]], "relaxed_in": "r²SCAN", "starting_structure": "a calculated one from the Alexandria database"}, "values": {"mean_charges_e": {"Sr": 1.28, "Au": -1.88, "N": -2.06}, "charges_of_unlike_sites_e": {"Au1": -1.68, "Au2": -1.97}, "mean_basin_volumes_Å3": {"Sr": 23.2, "Au": 50.5, "N": 23.1}}, "ground_state": {"method": "r²SCAN", "program": "our DFT code", "energy_above_hull_meV_per_atom": 47, "magnetic_order": "none"}, "run_times": {"this_property": ["Our DFT code, r²SCAN single point with Bader charges (20 atoms, 150 k-points): 47 s on 16 vCPUs (Intel Xeon)."]}}